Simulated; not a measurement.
{"formula": "Cu2Sc2O5", "space_group": "Pna2_1", "property": "altermagnetism and spin splitting", "method": {"name": "r²SCAN", "program": "dft", "known_error": "Its classing of a given order agreed with a second analysis for all 137 antiferromagnets in our tests, and r²SCAN overstated the largest splitting by 40% in the one metal that we set against photoemission (Yang et al., arXiv:2405.12575)."}, "notes": ["In the calculated order, spins are parallel out to 5.26 Å, and opposed in all of the Cu1–Cu2 pairs at 5.46 Å and in all at 5.60 Å. An element's sites are numbered as they come in the structure. The real crystal's pattern can be another.", "A mean splitting is over a k-mesh with points where symmetry allows no splitting, which in our tests made it typically 5% too low, and can hide most of a small one.", "The search can miss an order that alternates from cell to cell, which would be no altermagnet. In our tests on 166 altermagnets that such a search had put below all other sorts of order, a missed one cut that lead by over 25% in a quarter of them, and lay below the altermagnet in two.", "The remaining notes are on the crystal's structure and ground state.", "r²SCAN can choose the wrong magnetic order, or give one to a crystal that really has none."], "caution": "The crystal's structure or ground state is in some doubt; see the notes after the results.", "structure": {"cell": {"a": 10.439, "b": 3.217, "c": 12.016}, "sites": [["Cu", "4a", 0.0095, 0.1556, 0], ["Cu", "4a", 0.2398, 0.3517, 0.1099], ["Sc", "4a", 0.0397, 0.2829, 0.7202], ["Sc", "4a", 0.2105, 0.2831, 0.3902], ["O", "4a", 0.0682, 0.2158, 0.1546], ["O", "4a", 0.0799, 0.7736, 0.3574], ["O", "4a", 0.1247, 0.2103, 0.555], ["O", "4a", 0.1703, 0.7857, 0.7524], ["O", "4a", 0.1812, 0.2898, 0.9549]], "relaxed_in": "r²SCAN", "starting_structure": "a measured one from the Crystallography Open Database"}, "values": {"is_altermagnet": true, "largest_spin_moment_within_a_sphere_μB": 0.64, "wave_type": "d", "mean_splitting_in_the_top_1_eV_of_filled_states_eV": 0.003, "mean_splitting_in_the_bottom_1_eV_of_empty_states_eV": 0.0, "largest_splitting_in_those_filled_states_eV": 0.047, "is_clearly_below_other_sorts_of_order": true, "best_other_order_less_best_altermagnet_meV_per_magnetic_atom": 0.7}, "ground_state": {"method": "r²SCAN", "program": "dft", "energy_above_hull_meV_per_atom": 40, "magnetic_order": "antiferromagnetic"}, "notes_on_the_results": {"notes": ["It is an altermagnet, of d-wave type. No translation or inversion takes one spin's atoms to the other's, but a twofold screw rotation does. So the two spins' bands are split, with a sign that changes across two surfaces through Γ. Of the orders that were searched, the best that isn't an altermagnet lies 1.5 meV per Cu higher. Some planes of its magnetic atoms lie 4.7 Å apart, and with the spins reversed in every other period across those it would be no altermagnet. With no atom moved, that order lies 0.7 meV per Cu higher. The energy that is given for the best other order counts that one too.", "The splittings leave out spin–orbit coupling, and are between each band and the same band of the other spin at its k-point. The largest splitting found in the top 1 eV of the filled states is 0.047 eV, between −0.57 and −0.52 eV from the valence top, at a point near k = (0.25, 0.5, 0.17). Bands are paired in order of energy, which understates a splitting where they cross. Here k is in the reciprocal axes of the conventional cell.", "The remaining notes are on the crystal's structure and ground state.", "Without a U, the gap in r²SCAN of a compound with moments on an open d shell can be several times too narrow."]}, "run_times": {"this_property": ["r²SCAN single point, 2 runs (spin-polarised): 39 s (36 atoms, 32 k-points) and 79 s (72 atoms, 16 k-points) on 16 vCPUs (AMD EPYC)."]}}